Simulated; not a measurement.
{"series": "2 H at the O vacancy of amorphous InGaZnO₄ in a stack of amorphous SiO₂ on amorphous InGaZnO₄, by its depth at interface 2, amorphous InGaZnO₄ over amorphous SiO₂", "what_changes": "its depth, and with it the local bonds and strain, which differ from site to site", "about": "These values are gathered from the members' own records, and the series may have further members that aren't given here. A pair of members is compared in the methods that have both. The methods disagree on it if two put it in opposite orders, each by more than any stated margin, and it's otherwise too close to tell if one is within that margin. Signs are counted likewise. A percentage is null where the mean size is within the margin. Agreement between methods doesn't show that they're right.", "quantities": [{"quantity": "the binding energy against the free atoms or radicals, in eV, with the Fermi level at mid-gap in amorphous InGaZnO₄", "methods_and_checks": ["Plane-wave PAW DFT, with waves that fade out about a cutoff of 510 eV and end at 561, the one k-point (¼, ¼, ¼) and 0.01 eV of Gaussian smearing. The meta-GGA r²SCAN and the screened hybrid HSE06 each relaxed all the atoms, at a fixed lattice. The learned potential PET-MAD proposed the forms. Each defect is in its lowest held charge, and a group such as OH is whole unless a note says otherwise. A layer's band edges are calculated apart, in the same functional on a k-mesh, and lined up by the potential at its inner atoms. They are the bulk material's, and lack a thin layer's confinement, though a monolayer's are those of the lone sheet. A crystal's have r²SCAN's shift from spin–orbit coupling, which nothing else has, and a glass's lie in the tails of its bands. Against 10 measured activation energies of H₂'s reaction with dangling bonds and of the H's loss, with zero-point terms, HSE06 was 0.35 eV off on average (16% of their size). That missed our marks, but beat predicting no change between like cases. The others' mean misses were: HISS 0.36 eV (17%), r²SCAN 0.39 eV (18%). At the Si and Ge of a channel, its barriers counted from H₂ in the gas were on average 0.33 eV too low (21%), and its energies to free an H atom 0.48 eV too high (18%). Some of the measured barriers count from H₂ dissolved in the oxide, which could move that first error by 0.1 eV (6%) either way. Those are all in Si, SiGe, SiC or SiO₂, and no other material's, passivant's or step's energy was checked. r²SCAN's anharmonic X–H stretches were on average 2.6% from 12 measured ones, some of them on free surfaces. That failed our check, as it did no better between like cases than predicting no change. Against 10 measured levels of dangling bonds at Si and SiC under SiO₂, HSE06 was 0.58 eV off on average (28% of the gap). That failed our check, as it did no better between like cases than predicting no change. On Si its +1/0 levels were on average 0.31 eV too low (28%), and its 0/−1 levels 0.13 eV too high (12%). On SiC those of a C adatom over a second-layer C, which may not be the measured centre, were 2.01 eV too high (62%). Against 46 measured levels of main-group defects in bulk crystals, placed in the middle of such stacks' channels, HSE06 gave a value for 43, and was 0.13 eV off on average (7% of the gap). That missed our marks, but beat predicting no change between like cases. Against 24 measured levels of transition metals placed likewise, HSE06 was 0.18 eV off on average (13% of the gap). That passed our check. Against 9 measured levels in insulators, which are less surely assigned, HSE06 gave a value for 7, and was 0.54 eV off on average (8% of the insulator's calculated gap), mostly too low. That missed our marks, but beat predicting no change between like cases. Against 36 measured valence offsets at insulators, HSE06 was 0.73 eV off on average (36% of their size), mostly too low. That missed our marks, but beat predicting no change between like cases. HSE06's isotropic hyperfine couplings were a median of 22% from 9 measured ones. That missed our marks, but beat predicting no change between like cases. For amorphous SiO₂ on amorphous InGaZnO₄, the HSE06 barrier for holes from amorphous InGaZnO₄ into amorphous SiO₂, as a mean over its interfaces, is 0.81 eV (51%) under one laboratory's measurement."], "members": [{"member": "at a depth of 1.2 Å (O92, which was bonded to three In)", "note": "At mid-gap HSE06 has the charge +2 when bare, and +4 with the passivant. In HSE06's charge +4 the passivant has left the vacancy's neighbours, and bonds only to O201 and O75. That charge's energies and levels are those of the open vacancy with the passivant beside it. In HSE06's charge +3 the passivant has left the vacancy's neighbours, and bonds only to O201 and O75. That charge's energies and levels are those of the open vacancy with the passivant beside it. In HSE06's charge +2 the passivant has left the vacancy's neighbours, and bonds only to O201 and O75. That charge's energies and levels are those of the open vacancy with the passivant beside it. In HSE06's charge +1 the passivant has left the vacancy's neighbours, and bonds only to O201 and O75. That charge's energies and levels are those of the open vacancy with the passivant beside it. In HSE06's charge 0 the passivant has left the vacancy's neighbours, and bonds only to O201 and O75. That charge's energies and levels are those of the open vacancy with the passivant beside it. This site's other passivants may count from the higher form, so their energies needn't compare with these. Bare: In HSE06's charge +2 the stack has rebonded well beyond the defect, and an atom over 5 Å away has moved by over 1 Å. Its energy and levels include that rearrangement. Bare: In HSE06 the far atoms' potential fits the model of charge −2 poorly, so its correction is less sure. With the passivant: In r²SCAN charge +4 lies 1.21 eV lower, by its relaxation alone, once the defect has moved to a site nearby, which isn't counted here. With the passivant: In HSE06 these atoms have left their sites in the clean stack, by up to 1.8 Å: in charge +4, +3, +2, +1 and 0, In23. The energies and levels of such a charge include that rearrangement. With the passivant: In charge +4 and +3 the atoms ended in different forms in HSE06 and r²SCAN, so part of their difference is one of structure. With the passivant: In HSE06's charge +4 and +3 the stack has rebonded well beyond the defect, and an atom over 5 Å away has moved by over 1 Å. Its energy and levels include that rearrangement. With the passivant: In HSE06 the far atoms' potential fits the model of charge +4 poorly, so its correction is less sure. ", "HSE06": 6.86, "HISS": 6.96, "r²SCAN": 6.24}, {"member": "at a depth of 2.2 Å (O134, which was bonded to two Zn and one Ga)", "note": "At mid-gap HSE06 has the charge +2 when bare, and +4 with the passivant. Bare: In HSE06's charge +2 the atoms that have moved or rebonded reach nearly or right across the cell, so that form may need its own periodic images. In HSE06's charge +4 the passivant has left the vacancy's neighbours, and bonds only to O138 and O227. That charge's energies and levels are those of the open vacancy with the passivant beside it. In HSE06's charge +3 the passivant has left the vacancy's neighbours, and bonds only to O227 and O138. That charge's energies and levels are those of the open vacancy with the passivant beside it. In HSE06's charge +2 the passivant has left the vacancy's neighbours, and bonds only to O227 and O138. That charge's energies and levels are those of the open vacancy with the passivant beside it. Bare: In HSE06's charge +2 every held start rebonded, so that the defect left the site at which it was made, or spread into the glass. A level to a charge that stayed includes that rearrangement, which needn't be undone when the carrier returns. Bare: In charge +2 the atoms ended in different forms in HSE06 and r²SCAN, so part of their difference is one of structure. Bare: In HSE06 the far atoms' potential fits the model of charge +2 poorly, so its correction is less sure. With the passivant: In r²SCAN charge +4 lies 0.88 eV lower, by its relaxation alone, once the defect has moved to a site nearby, which isn't counted here. With the passivant: In HSE06's charge +4, +3 and +2 the stack has rebonded well beyond the defect, and an atom over 5 Å away has moved by over 1 Å. Its energy and levels include that rearrangement. With the passivant: In HSE06 the far atoms' potential fits the model of charge +4, +3 and +2 poorly, so its correction is less sure.", "HSE06": 6.97, "HISS": 7.38, "r²SCAN": 6.57}, {"member": "at a depth of 3.1 Å (O204, which was bonded to one Ga, one In and one Zn)", "note": "At mid-gap HSE06 has the charge +2 when bare, and +4 with the passivant. In HSE06's charge +4 the passivant has left the vacancy's neighbours, and bonds only to O81 and O75. That charge's energies and levels are those of the open vacancy with the passivant beside it. With the passivant: In HSE06 the far atoms' potential fits the model of charge +4 poorly, so its correction is less sure.", "HSE06": 6.79, "HISS": 6.93, "r²SCAN": 6.26}, {"member": "at a depth of 6.3 Å (O192, which was bonded to two In and two Zn)", "note": "At mid-gap HSE06 has the charge +2 when bare, and +4 with the passivant. In HSE06's charge +4 the passivant has left the vacancy's neighbours, and bonds only to O196 and O242. That charge's energies and levels are those of the open vacancy with the passivant beside it. With the passivant: In HSE06 these atoms have left their sites in the clean stack, by up to 1.9 Å: in charge +4, Zn46 and Zn58. The energies and levels of such a charge include that rearrangement. With the passivant: In HSE06's charge +2 the stack has rebonded well beyond the defect, and an atom over 5 Å away has moved by over 1 Å. Its energy and levels include that rearrangement. With the passivant: In HSE06 the far atoms' potential fits the model of charge +4 and +2 poorly, so its correction is less sure.", "HSE06": 7.1, "HISS": 7.16, "r²SCAN": 6.4}], "agreement": {"margin": 0.05, "all methods": {"on_each_member's_sign": {"agree": 4, "disagree": 0}, "on_each_pair's_order": {"agree": 4, "disagree": 1, "too_close_to_tell": 1}}, "HISS against HSE06": {"on_each_member's_sign": {"agree": 4, "disagree": 0}, "on_each_pair's_order": {"agree": 4, "disagree": 1, "too_close_to_tell": 1}, "mean_difference": 0.177, "mean_absolute_difference_as_percent_of_the_mean_size": 2.6, "mean_absolute_difference_in_changes_between_members_as_percent_of_their_mean_size": 104.8}, "r²SCAN against HSE06": {"on_each_member's_sign": {"agree": 4, "disagree": 0}, "on_each_pair's_order": {"agree": 4, "disagree": 1, "too_close_to_tell": 1}, "mean_difference": -0.562, "mean_absolute_difference_as_percent_of_the_mean_size": 8.1, "mean_absolute_difference_in_changes_between_members_as_percent_of_their_mean_size": 95.2}}}, {"quantity": "the energy that passivation takes up, in eV, with atoms exchanged with their elements and the Fermi level at mid-gap in amorphous InGaZnO₄", "methods_and_checks": ["Plane-wave PAW DFT, with waves that fade out about a cutoff of 510 eV and end at 561, the one k-point (¼, ¼, ¼) and 0.01 eV of Gaussian smearing. The meta-GGA r²SCAN and the screened hybrid HSE06 each relaxed all the atoms, at a fixed lattice. The learned potential PET-MAD proposed the forms. Each defect is in its lowest held charge, and a group such as OH is whole unless a note says otherwise. A layer's band edges are calculated apart, in the same functional on a k-mesh, and lined up by the potential at its inner atoms. They are the bulk material's, and lack a thin layer's confinement, though a monolayer's are those of the lone sheet. A crystal's have r²SCAN's shift from spin–orbit coupling, which nothing else has, and a glass's lie in the tails of its bands. Against 10 measured activation energies of H₂'s reaction with dangling bonds and of the H's loss, with zero-point terms, HSE06 was 0.35 eV off on average (16% of their size). That missed our marks, but beat predicting no change between like cases. The others' mean misses were: HISS 0.36 eV (17%), r²SCAN 0.39 eV (18%). At the Si and Ge of a channel, its barriers counted from H₂ in the gas were on average 0.33 eV too low (21%), and its energies to free an H atom 0.48 eV too high (18%). Some of the measured barriers count from H₂ dissolved in the oxide, which could move that first error by 0.1 eV (6%) either way. Those are all in Si, SiGe, SiC or SiO₂, and no other material's, passivant's or step's energy was checked. r²SCAN's anharmonic X–H stretches were on average 2.6% from 12 measured ones, some of them on free surfaces. That failed our check, as it did no better between like cases than predicting no change. Against 10 measured levels of dangling bonds at Si and SiC under SiO₂, HSE06 was 0.58 eV off on average (28% of the gap). That failed our check, as it did no better between like cases than predicting no change. On Si its +1/0 levels were on average 0.31 eV too low (28%), and its 0/−1 levels 0.13 eV too high (12%). On SiC those of a C adatom over a second-layer C, which may not be the measured centre, were 2.01 eV too high (62%). Against 46 measured levels of main-group defects in bulk crystals, placed in the middle of such stacks' channels, HSE06 gave a value for 43, and was 0.13 eV off on average (7% of the gap). That missed our marks, but beat predicting no change between like cases. Against 24 measured levels of transition metals placed likewise, HSE06 was 0.18 eV off on average (13% of the gap). That passed our check. Against 9 measured levels in insulators, which are less surely assigned, HSE06 gave a value for 7, and was 0.54 eV off on average (8% of the insulator's calculated gap), mostly too low. That missed our marks, but beat predicting no change between like cases. Against 36 measured valence offsets at insulators, HSE06 was 0.73 eV off on average (36% of their size), mostly too low. That missed our marks, but beat predicting no change between like cases. HSE06's isotropic hyperfine couplings were a median of 22% from 9 measured ones. That missed our marks, but beat predicting no change between like cases. For amorphous SiO₂ on amorphous InGaZnO₄, the HSE06 barrier for holes from amorphous InGaZnO₄ into amorphous SiO₂, as a mean over its interfaces, is 0.81 eV (51%) under one laboratory's measurement."], "members": [{"member": "at a depth of 1.2 Å (O92, which was bonded to three In)", "note": "At mid-gap HSE06 has the charge +2 when bare, and +4 with the passivant. In HSE06's charge +4 the passivant has left the vacancy's neighbours, and bonds only to O201 and O75. That charge's energies and levels are those of the open vacancy with the passivant beside it. In HSE06's charge +3 the passivant has left the vacancy's neighbours, and bonds only to O201 and O75. That charge's energies and levels are those of the open vacancy with the passivant beside it. In HSE06's charge +2 the passivant has left the vacancy's neighbours, and bonds only to O201 and O75. That charge's energies and levels are those of the open vacancy with the passivant beside it. In HSE06's charge +1 the passivant has left the vacancy's neighbours, and bonds only to O201 and O75. That charge's energies and levels are those of the open vacancy with the passivant beside it. In HSE06's charge 0 the passivant has left the vacancy's neighbours, and bonds only to O201 and O75. That charge's energies and levels are those of the open vacancy with the passivant beside it. This site's other passivants may count from the higher form, so their energies needn't compare with these. Bare: In HSE06's charge +2 the stack has rebonded well beyond the defect, and an atom over 5 Å away has moved by over 1 Å. Its energy and levels include that rearrangement. Bare: In HSE06 the far atoms' potential fits the model of charge −2 poorly, so its correction is less sure. With the passivant: In r²SCAN charge +4 lies 1.21 eV lower, by its relaxation alone, once the defect has moved to a site nearby, which isn't counted here. With the passivant: In HSE06 these atoms have left their sites in the clean stack, by up to 1.8 Å: in charge +4, +3, +2, +1 and 0, In23. The energies and levels of such a charge include that rearrangement. With the passivant: In charge +4 and +3 the atoms ended in different forms in HSE06 and r²SCAN, so part of their difference is one of structure. With the passivant: In HSE06's charge +4 and +3 the stack has rebonded well beyond the defect, and an atom over 5 Å away has moved by over 1 Å. Its energy and levels include that rearrangement. With the passivant: In HSE06 the far atoms' potential fits the model of charge +4 poorly, so its correction is less sure. ", "HSE06": -2.33, "HISS": -2.44, "r²SCAN": -1.57}, {"member": "at a depth of 2.2 Å (O134, which was bonded to two Zn and one Ga)", "note": "At mid-gap HSE06 has the charge +2 when bare, and +4 with the passivant. Bare: In HSE06's charge +2 the atoms that have moved or rebonded reach nearly or right across the cell, so that form may need its own periodic images. In HSE06's charge +4 the passivant has left the vacancy's neighbours, and bonds only to O138 and O227. That charge's energies and levels are those of the open vacancy with the passivant beside it. In HSE06's charge +3 the passivant has left the vacancy's neighbours, and bonds only to O227 and O138. That charge's energies and levels are those of the open vacancy with the passivant beside it. In HSE06's charge +2 the passivant has left the vacancy's neighbours, and bonds only to O227 and O138. That charge's energies and levels are those of the open vacancy with the passivant beside it. Bare: In HSE06's charge +2 every held start rebonded, so that the defect left the site at which it was made, or spread into the glass. A level to a charge that stayed includes that rearrangement, which needn't be undone when the carrier returns. Bare: In charge +2 the atoms ended in different forms in HSE06 and r²SCAN, so part of their difference is one of structure. Bare: In HSE06 the far atoms' potential fits the model of charge +2 poorly, so its correction is less sure. With the passivant: In r²SCAN charge +4 lies 0.88 eV lower, by its relaxation alone, once the defect has moved to a site nearby, which isn't counted here. With the passivant: In HSE06's charge +4, +3 and +2 the stack has rebonded well beyond the defect, and an atom over 5 Å away has moved by over 1 Å. Its energy and levels include that rearrangement. With the passivant: In HSE06 the far atoms' potential fits the model of charge +4, +3 and +2 poorly, so its correction is less sure.", "HSE06": -2.44, "HISS": -2.85, "r²SCAN": -1.9}, {"member": "at a depth of 3.1 Å (O204, which was bonded to one Ga, one In and one Zn)", "note": "At mid-gap HSE06 has the charge +2 when bare, and +4 with the passivant. In HSE06's charge +4 the passivant has left the vacancy's neighbours, and bonds only to O81 and O75. That charge's energies and levels are those of the open vacancy with the passivant beside it. With the passivant: In HSE06 the far atoms' potential fits the model of charge +4 poorly, so its correction is less sure.", "HSE06": -2.26, "HISS": -2.4, "r²SCAN": -1.59}, {"member": "at a depth of 6.3 Å (O192, which was bonded to two In and two Zn)", "note": "At mid-gap HSE06 has the charge +2 when bare, and +4 with the passivant. In HSE06's charge +4 the passivant has left the vacancy's neighbours, and bonds only to O196 and O242. That charge's energies and levels are those of the open vacancy with the passivant beside it. With the passivant: In HSE06 these atoms have left their sites in the clean stack, by up to 1.9 Å: in charge +4, Zn46 and Zn58. The energies and levels of such a charge include that rearrangement. With the passivant: In HSE06's charge +2 the stack has rebonded well beyond the defect, and an atom over 5 Å away has moved by over 1 Å. Its energy and levels include that rearrangement. With the passivant: In HSE06 the far atoms' potential fits the model of charge +4 and +2 poorly, so its correction is less sure.", "HSE06": -2.57, "HISS": -2.64, "r²SCAN": -1.73}], "agreement": {"margin": 0.05, "all methods": {"on_each_member's_sign": {"agree": 4, "disagree": 0}, "on_each_pair's_order": {"agree": 4, "disagree": 1, "too_close_to_tell": 1}}, "HISS against HSE06": {"on_each_member's_sign": {"agree": 4, "disagree": 0}, "on_each_pair's_order": {"agree": 4, "disagree": 1, "too_close_to_tell": 1}, "mean_difference": -0.183, "mean_absolute_difference_as_percent_of_the_mean_size": 7.6, "mean_absolute_difference_in_changes_between_members_as_percent_of_their_mean_size": 101.0}, "r²SCAN against HSE06": {"on_each_member's_sign": {"agree": 4, "disagree": 0}, "on_each_pair's_order": {"agree": 4, "disagree": 1, "too_close_to_tell": 1}, "mean_difference": 0.702, "mean_absolute_difference_as_percent_of_the_mean_size": 29.3, "mean_absolute_difference_in_changes_between_members_as_percent_of_their_mean_size": 95.2}}}, {"quantity": "the level +4/+3 with the passivant, in eV over the valence edge of amorphous InGaZnO₄", "methods_and_checks": ["Plane-wave PAW DFT, with waves that fade out about a cutoff of 510 eV and end at 561, the one k-point (¼, ¼, ¼) and 0.01 eV of Gaussian smearing. The meta-GGA r²SCAN and the screened hybrid HSE06 each relaxed all the atoms, at a fixed lattice. The learned potential PET-MAD proposed the forms. Each defect is in its lowest held charge, and a group such as OH is whole unless a note says otherwise. A layer's band edges are calculated apart, in the same functional on a k-mesh, and lined up by the potential at its inner atoms. They are the bulk material's, and lack a thin layer's confinement, though a monolayer's are those of the lone sheet. A crystal's have r²SCAN's shift from spin–orbit coupling, which nothing else has, and a glass's lie in the tails of its bands. Against 10 measured activation energies of H₂'s reaction with dangling bonds and of the H's loss, with zero-point terms, HSE06 was 0.35 eV off on average (16% of their size). That missed our marks, but beat predicting no change between like cases. The others' mean misses were: HISS 0.36 eV (17%), r²SCAN 0.39 eV (18%). At the Si and Ge of a channel, its barriers counted from H₂ in the gas were on average 0.33 eV too low (21%), and its energies to free an H atom 0.48 eV too high (18%). Some of the measured barriers count from H₂ dissolved in the oxide, which could move that first error by 0.1 eV (6%) either way. Those are all in Si, SiGe, SiC or SiO₂, and no other material's, passivant's or step's energy was checked. r²SCAN's anharmonic X–H stretches were on average 2.6% from 12 measured ones, some of them on free surfaces. That failed our check, as it did no better between like cases than predicting no change. Against 10 measured levels of dangling bonds at Si and SiC under SiO₂, HSE06 was 0.58 eV off on average (28% of the gap). That failed our check, as it did no better between like cases than predicting no change. On Si its +1/0 levels were on average 0.31 eV too low (28%), and its 0/−1 levels 0.13 eV too high (12%). On SiC those of a C adatom over a second-layer C, which may not be the measured centre, were 2.01 eV too high (62%). Against 46 measured levels of main-group defects in bulk crystals, placed in the middle of such stacks' channels, HSE06 gave a value for 43, and was 0.13 eV off on average (7% of the gap). That missed our marks, but beat predicting no change between like cases. Against 24 measured levels of transition metals placed likewise, HSE06 was 0.18 eV off on average (13% of the gap). That passed our check. Against 9 measured levels in insulators, which are less surely assigned, HSE06 gave a value for 7, and was 0.54 eV off on average (8% of the insulator's calculated gap), mostly too low. That missed our marks, but beat predicting no change between like cases. Against 36 measured valence offsets at insulators, HSE06 was 0.73 eV off on average (36% of their size), mostly too low. That missed our marks, but beat predicting no change between like cases. HSE06's isotropic hyperfine couplings were a median of 22% from 9 measured ones. That missed our marks, but beat predicting no change between like cases. For amorphous SiO₂ on amorphous InGaZnO₄, the HSE06 barrier for holes from amorphous InGaZnO₄ into amorphous SiO₂, as a mean over its interfaces, is 0.81 eV (51%) under one laboratory's measurement."], "members": [{"member": "at a depth of 1.2 Å (O92, which was bonded to three In)", "note": "In HSE06 these two charges are never the lowest together. In HSE06's charge +4 the passivant has left the vacancy's neighbours, and bonds only to O201 and O75. That charge's energies and levels are those of the open vacancy with the passivant beside it. In HSE06's charge +3 the passivant has left the vacancy's neighbours, and bonds only to O201 and O75. That charge's energies and levels are those of the open vacancy with the passivant beside it. In HSE06's charge +2 the passivant has left the vacancy's neighbours, and bonds only to O201 and O75. That charge's energies and levels are those of the open vacancy with the passivant beside it. In HSE06's charge +1 the passivant has left the vacancy's neighbours, and bonds only to O201 and O75. That charge's energies and levels are those of the open vacancy with the passivant beside it. In HSE06's charge 0 the passivant has left the vacancy's neighbours, and bonds only to O201 and O75. That charge's energies and levels are those of the open vacancy with the passivant beside it. This site's other passivants may count from the higher form, so their energies needn't compare with these. Bare: In HSE06's charge +2 the stack has rebonded well beyond the defect, and an atom over 5 Å away has moved by over 1 Å. Its energy and levels include that rearrangement. Bare: In HSE06 the far atoms' potential fits the model of charge −2 poorly, so its correction is less sure. With the passivant: In r²SCAN charge +4 lies 1.21 eV lower, by its relaxation alone, once the defect has moved to a site nearby, which isn't counted here. With the passivant: In HSE06 these atoms have left their sites in the clean stack, by up to 1.8 Å: in charge +4, +3, +2, +1 and 0, In23. The energies and levels of such a charge include that rearrangement. With the passivant: In charge +4 and +3 the atoms ended in different forms in HSE06 and r²SCAN, so part of their difference is one of structure. With the passivant: In HSE06's charge +4 and +3 the stack has rebonded well beyond the defect, and an atom over 5 Å away has moved by over 1 Å. Its energy and levels include that rearrangement. With the passivant: In HSE06 the far atoms' potential fits the model of charge +4 poorly, so its correction is less sure. ", "HSE06": 2.13, "HISS": 2.76, "TASK": 1.52, "r²SCAN": 1.17}, {"member": "at a depth of 2.2 Å (O134, which was bonded to two Zn and one Ga)", "note": "In HSE06 these two charges are never the lowest together. In HSE06's charge +4 the passivant has left the vacancy's neighbours, and bonds only to O138 and O227. That charge's energies and levels are those of the open vacancy with the passivant beside it. In HSE06's charge +3 the passivant has left the vacancy's neighbours, and bonds only to O227 and O138. That charge's energies and levels are those of the open vacancy with the passivant beside it. In HSE06's charge +2 the passivant has left the vacancy's neighbours, and bonds only to O227 and O138. That charge's energies and levels are those of the open vacancy with the passivant beside it. Bare: In HSE06's charge +2 every held start rebonded, so that the defect left the site at which it was made, or spread into the glass. A level to a charge that stayed includes that rearrangement, which needn't be undone when the carrier returns. Bare: In charge +2 the atoms ended in different forms in HSE06 and r²SCAN, so part of their difference is one of structure. Bare: In HSE06 the far atoms' potential fits the model of charge +2 poorly, so its correction is less sure. With the passivant: In r²SCAN charge +4 lies 0.88 eV lower, by its relaxation alone, once the defect has moved to a site nearby, which isn't counted here. With the passivant: In HSE06's charge +4, +3 and +2 the stack has rebonded well beyond the defect, and an atom over 5 Å away has moved by over 1 Å. Its energy and levels include that rearrangement. With the passivant: In HSE06 the far atoms' potential fits the model of charge +4, +3 and +2 poorly, so its correction is less sure.", "HSE06": 2.99, "HISS": 3.73, "TASK": 2.36, "r²SCAN": 2.09}], "agreement": {"margin": 0.05, "HISS against HSE06": {"on_each_member's_sign": {"agree": 2, "disagree": 0}, "on_each_pair's_order": {"agree": 1, "disagree": 0}, "mean_difference": 0.685, "mean_absolute_difference_as_percent_of_the_mean_size": 26.8, "mean_absolute_difference_in_changes_between_members_as_percent_of_their_mean_size": 12.8}, "TASK against HSE06": {"on_each_member's_sign": {"agree": 2, "disagree": 0}, "on_each_pair's_order": {"agree": 1, "disagree": 0}, "mean_difference": -0.62, "mean_absolute_difference_as_percent_of_the_mean_size": 24.2, "mean_absolute_difference_in_changes_between_members_as_percent_of_their_mean_size": 2.3}, "r²SCAN against HSE06": {"on_each_member's_sign": {"agree": 2, "disagree": 0}, "on_each_pair's_order": {"agree": 1, "disagree": 0}, "mean_difference": -0.93, "mean_absolute_difference_as_percent_of_the_mean_size": 36.3, "mean_absolute_difference_in_changes_between_members_as_percent_of_their_mean_size": 7.0}}}, {"quantity": "the level +4/+2 with the passivant, in eV over the valence edge of amorphous InGaZnO₄", "methods_and_checks": ["Plane-wave PAW DFT, with waves that fade out about a cutoff of 510 eV and end at 561, the one k-point (¼, ¼, ¼) and 0.01 eV of Gaussian smearing. The meta-GGA r²SCAN and the screened hybrid HSE06 each relaxed all the atoms, at a fixed lattice. The learned potential PET-MAD proposed the forms. Each defect is in its lowest held charge, and a group such as OH is whole unless a note says otherwise. A layer's band edges are calculated apart, in the same functional on a k-mesh, and lined up by the potential at its inner atoms. They are the bulk material's, and lack a thin layer's confinement, though a monolayer's are those of the lone sheet. A crystal's have r²SCAN's shift from spin–orbit coupling, which nothing else has, and a glass's lie in the tails of its bands. Against 10 measured activation energies of H₂'s reaction with dangling bonds and of the H's loss, with zero-point terms, HSE06 was 0.35 eV off on average (16% of their size). That missed our marks, but beat predicting no change between like cases. The others' mean misses were: HISS 0.36 eV (17%), r²SCAN 0.39 eV (18%). At the Si and Ge of a channel, its barriers counted from H₂ in the gas were on average 0.33 eV too low (21%), and its energies to free an H atom 0.48 eV too high (18%). Some of the measured barriers count from H₂ dissolved in the oxide, which could move that first error by 0.1 eV (6%) either way. Those are all in Si, SiGe, SiC or SiO₂, and no other material's, passivant's or step's energy was checked. r²SCAN's anharmonic X–H stretches were on average 2.6% from 12 measured ones, some of them on free surfaces. That failed our check, as it did no better between like cases than predicting no change. Against 10 measured levels of dangling bonds at Si and SiC under SiO₂, HSE06 was 0.58 eV off on average (28% of the gap). That failed our check, as it did no better between like cases than predicting no change. On Si its +1/0 levels were on average 0.31 eV too low (28%), and its 0/−1 levels 0.13 eV too high (12%). On SiC those of a C adatom over a second-layer C, which may not be the measured centre, were 2.01 eV too high (62%). Against 46 measured levels of main-group defects in bulk crystals, placed in the middle of such stacks' channels, HSE06 gave a value for 43, and was 0.13 eV off on average (7% of the gap). That missed our marks, but beat predicting no change between like cases. Against 24 measured levels of transition metals placed likewise, HSE06 was 0.18 eV off on average (13% of the gap). That passed our check. Against 9 measured levels in insulators, which are less surely assigned, HSE06 gave a value for 7, and was 0.54 eV off on average (8% of the insulator's calculated gap), mostly too low. That missed our marks, but beat predicting no change between like cases. Against 36 measured valence offsets at insulators, HSE06 was 0.73 eV off on average (36% of their size), mostly too low. That missed our marks, but beat predicting no change between like cases. HSE06's isotropic hyperfine couplings were a median of 22% from 9 measured ones. That missed our marks, but beat predicting no change between like cases. For amorphous SiO₂ on amorphous InGaZnO₄, the HSE06 barrier for holes from amorphous InGaZnO₄ into amorphous SiO₂, as a mean over its interfaces, is 0.81 eV (51%) under one laboratory's measurement."], "members": [{"member": "at a depth of 1.2 Å (O92, which was bonded to three In)", "note": "In HSE06's charge +4 the passivant has left the vacancy's neighbours, and bonds only to O201 and O75. That charge's energies and levels are those of the open vacancy with the passivant beside it. In HSE06's charge +3 the passivant has left the vacancy's neighbours, and bonds only to O201 and O75. That charge's energies and levels are those of the open vacancy with the passivant beside it. In HSE06's charge +2 the passivant has left the vacancy's neighbours, and bonds only to O201 and O75. That charge's energies and levels are those of the open vacancy with the passivant beside it. In HSE06's charge +1 the passivant has left the vacancy's neighbours, and bonds only to O201 and O75. That charge's energies and levels are those of the open vacancy with the passivant beside it. In HSE06's charge 0 the passivant has left the vacancy's neighbours, and bonds only to O201 and O75. That charge's energies and levels are those of the open vacancy with the passivant beside it. This site's other passivants may count from the higher form, so their energies needn't compare with these. Bare: In HSE06's charge +2 the stack has rebonded well beyond the defect, and an atom over 5 Å away has moved by over 1 Å. Its energy and levels include that rearrangement. Bare: In HSE06 the far atoms' potential fits the model of charge −2 poorly, so its correction is less sure. With the passivant: In r²SCAN charge +4 lies 1.21 eV lower, by its relaxation alone, once the defect has moved to a site nearby, which isn't counted here. With the passivant: In HSE06 these atoms have left their sites in the clean stack, by up to 1.8 Å: in charge +4, +3, +2, +1 and 0, In23. The energies and levels of such a charge include that rearrangement. With the passivant: In charge +4 and +3 the atoms ended in different forms in HSE06 and r²SCAN, so part of their difference is one of structure. With the passivant: In HSE06's charge +4 and +3 the stack has rebonded well beyond the defect, and an atom over 5 Å away has moved by over 1 Å. Its energy and levels include that rearrangement. With the passivant: In HSE06 the far atoms' potential fits the model of charge +4 poorly, so its correction is less sure. ", "HSE06": 1.59, "HISS": 2.15, "TASK": 0.62, "r²SCAN": 0.53}, {"member": "at a depth of 2.2 Å (O134, which was bonded to two Zn and one Ga)", "note": "In HSE06's charge +4 the passivant has left the vacancy's neighbours, and bonds only to O138 and O227. That charge's energies and levels are those of the open vacancy with the passivant beside it. In HSE06's charge +3 the passivant has left the vacancy's neighbours, and bonds only to O227 and O138. That charge's energies and levels are those of the open vacancy with the passivant beside it. In HSE06's charge +2 the passivant has left the vacancy's neighbours, and bonds only to O227 and O138. That charge's energies and levels are those of the open vacancy with the passivant beside it. Bare: In HSE06's charge +2 every held start rebonded, so that the defect left the site at which it was made, or spread into the glass. A level to a charge that stayed includes that rearrangement, which needn't be undone when the carrier returns. Bare: In charge +2 the atoms ended in different forms in HSE06 and r²SCAN, so part of their difference is one of structure. Bare: In HSE06 the far atoms' potential fits the model of charge +2 poorly, so its correction is less sure. With the passivant: In r²SCAN charge +4 lies 0.88 eV lower, by its relaxation alone, once the defect has moved to a site nearby, which isn't counted here. With the passivant: In HSE06's charge +4, +3 and +2 the stack has rebonded well beyond the defect, and an atom over 5 Å away has moved by over 1 Å. Its energy and levels include that rearrangement. With the passivant: In HSE06 the far atoms' potential fits the model of charge +4, +3 and +2 poorly, so its correction is less sure.", "HSE06": 2.25, "HISS": 2.94, "TASK": 1.44, "r²SCAN": 1.36}, {"member": "at a depth of 3.1 Å (O204, which was bonded to one Ga, one In and one Zn)", "note": "In HSE06's charge +4 the passivant has left the vacancy's neighbours, and bonds only to O81 and O75. That charge's energies and levels are those of the open vacancy with the passivant beside it. With the passivant: In HSE06 the far atoms' potential fits the model of charge +4 poorly, so its correction is less sure.", "HSE06": 1.85, "HISS": 2.36, "TASK": 0.89, "r²SCAN": 0.92}, {"member": "at a depth of 6.3 Å (O192, which was bonded to two In and two Zn)", "note": "In HSE06's charge +4 the passivant has left the vacancy's neighbours, and bonds only to O196 and O242. That charge's energies and levels are those of the open vacancy with the passivant beside it. With the passivant: In HSE06 these atoms have left their sites in the clean stack, by up to 1.9 Å: in charge +4, Zn46 and Zn58. The energies and levels of such a charge include that rearrangement. With the passivant: In HSE06's charge +2 the stack has rebonded well beyond the defect, and an atom over 5 Å away has moved by over 1 Å. Its energy and levels include that rearrangement. With the passivant: In HSE06 the far atoms' potential fits the model of charge +4 and +2 poorly, so its correction is less sure.", "HSE06": 2.26, "HISS": 2.72, "TASK": 1.47, "r²SCAN": 1.32}], "agreement": {"margin": 0.05, "HISS against HSE06": {"on_each_member's_sign": {"agree": 4, "disagree": 0}, "on_each_pair's_order": {"agree": 5, "disagree": 0, "too_close_to_tell": 1}, "mean_difference": 0.555, "mean_absolute_difference_as_percent_of_the_mean_size": 27.9, "mean_absolute_difference_in_changes_between_members_as_percent_of_their_mean_size": 30.7}, "TASK against HSE06": {"on_each_member's_sign": {"agree": 4, "disagree": 0}, "on_each_pair's_order": {"agree": 5, "disagree": 0, "too_close_to_tell": 1}, "mean_difference": -0.883, "mean_absolute_difference_as_percent_of_the_mean_size": 44.4, "mean_absolute_difference_in_changes_between_members_as_percent_of_their_mean_size": 28.6}, "r²SCAN against HSE06": {"on_each_member's_sign": {"agree": 4, "disagree": 0}, "on_each_pair's_order": {"agree": 5, "disagree": 0, "too_close_to_tell": 1}, "mean_difference": -0.955, "mean_absolute_difference_as_percent_of_the_mean_size": 48.1, "mean_absolute_difference_in_changes_between_members_as_percent_of_their_mean_size": 21.6}}}, {"quantity": "the level +3/+2 with the passivant, in eV over the valence edge of amorphous InGaZnO₄", "methods_and_checks": ["Plane-wave PAW DFT, with waves that fade out about a cutoff of 510 eV and end at 561, the one k-point (¼, ¼, ¼) and 0.01 eV of Gaussian smearing. The meta-GGA r²SCAN and the screened hybrid HSE06 each relaxed all the atoms, at a fixed lattice. The learned potential PET-MAD proposed the forms. Each defect is in its lowest held charge, and a group such as OH is whole unless a note says otherwise. A layer's band edges are calculated apart, in the same functional on a k-mesh, and lined up by the potential at its inner atoms. They are the bulk material's, and lack a thin layer's confinement, though a monolayer's are those of the lone sheet. A crystal's have r²SCAN's shift from spin–orbit coupling, which nothing else has, and a glass's lie in the tails of its bands. Against 10 measured activation energies of H₂'s reaction with dangling bonds and of the H's loss, with zero-point terms, HSE06 was 0.35 eV off on average (16% of their size). That missed our marks, but beat predicting no change between like cases. The others' mean misses were: HISS 0.36 eV (17%), r²SCAN 0.39 eV (18%). At the Si and Ge of a channel, its barriers counted from H₂ in the gas were on average 0.33 eV too low (21%), and its energies to free an H atom 0.48 eV too high (18%). Some of the measured barriers count from H₂ dissolved in the oxide, which could move that first error by 0.1 eV (6%) either way. Those are all in Si, SiGe, SiC or SiO₂, and no other material's, passivant's or step's energy was checked. r²SCAN's anharmonic X–H stretches were on average 2.6% from 12 measured ones, some of them on free surfaces. That failed our check, as it did no better between like cases than predicting no change. Against 10 measured levels of dangling bonds at Si and SiC under SiO₂, HSE06 was 0.58 eV off on average (28% of the gap). That failed our check, as it did no better between like cases than predicting no change. On Si its +1/0 levels were on average 0.31 eV too low (28%), and its 0/−1 levels 0.13 eV too high (12%). On SiC those of a C adatom over a second-layer C, which may not be the measured centre, were 2.01 eV too high (62%). Against 46 measured levels of main-group defects in bulk crystals, placed in the middle of such stacks' channels, HSE06 gave a value for 43, and was 0.13 eV off on average (7% of the gap). That missed our marks, but beat predicting no change between like cases. Against 24 measured levels of transition metals placed likewise, HSE06 was 0.18 eV off on average (13% of the gap). That passed our check. Against 9 measured levels in insulators, which are less surely assigned, HSE06 gave a value for 7, and was 0.54 eV off on average (8% of the insulator's calculated gap), mostly too low. That missed our marks, but beat predicting no change between like cases. Against 36 measured valence offsets at insulators, HSE06 was 0.73 eV off on average (36% of their size), mostly too low. That missed our marks, but beat predicting no change between like cases. HSE06's isotropic hyperfine couplings were a median of 22% from 9 measured ones. That missed our marks, but beat predicting no change between like cases. For amorphous SiO₂ on amorphous InGaZnO₄, the HSE06 barrier for holes from amorphous InGaZnO₄ into amorphous SiO₂, as a mean over its interfaces, is 0.81 eV (51%) under one laboratory's measurement."], "members": [{"member": "at a depth of 1.2 Å (O92, which was bonded to three In)", "note": "In HSE06 these two charges are never the lowest together. In HSE06's charge +4 the passivant has left the vacancy's neighbours, and bonds only to O201 and O75. That charge's energies and levels are those of the open vacancy with the passivant beside it. In HSE06's charge +3 the passivant has left the vacancy's neighbours, and bonds only to O201 and O75. That charge's energies and levels are those of the open vacancy with the passivant beside it. In HSE06's charge +2 the passivant has left the vacancy's neighbours, and bonds only to O201 and O75. That charge's energies and levels are those of the open vacancy with the passivant beside it. In HSE06's charge +1 the passivant has left the vacancy's neighbours, and bonds only to O201 and O75. That charge's energies and levels are those of the open vacancy with the passivant beside it. In HSE06's charge 0 the passivant has left the vacancy's neighbours, and bonds only to O201 and O75. That charge's energies and levels are those of the open vacancy with the passivant beside it. This site's other passivants may count from the higher form, so their energies needn't compare with these. Bare: In HSE06's charge +2 the stack has rebonded well beyond the defect, and an atom over 5 Å away has moved by over 1 Å. Its energy and levels include that rearrangement. Bare: In HSE06 the far atoms' potential fits the model of charge −2 poorly, so its correction is less sure. With the passivant: In r²SCAN charge +4 lies 1.21 eV lower, by its relaxation alone, once the defect has moved to a site nearby, which isn't counted here. With the passivant: In HSE06 these atoms have left their sites in the clean stack, by up to 1.8 Å: in charge +4, +3, +2, +1 and 0, In23. The energies and levels of such a charge include that rearrangement. With the passivant: In charge +4 and +3 the atoms ended in different forms in HSE06 and r²SCAN, so part of their difference is one of structure. With the passivant: In HSE06's charge +4 and +3 the stack has rebonded well beyond the defect, and an atom over 5 Å away has moved by over 1 Å. Its energy and levels include that rearrangement. With the passivant: In HSE06 the far atoms' potential fits the model of charge +4 poorly, so its correction is less sure. ", "r²SCAN": -0.12}, {"member": "at a depth of 2.2 Å (O134, which was bonded to two Zn and one Ga)", "note": "In HSE06 these two charges are never the lowest together. In HSE06's charge +4 the passivant has left the vacancy's neighbours, and bonds only to O138 and O227. That charge's energies and levels are those of the open vacancy with the passivant beside it. In HSE06's charge +3 the passivant has left the vacancy's neighbours, and bonds only to O227 and O138. That charge's energies and levels are those of the open vacancy with the passivant beside it. In HSE06's charge +2 the passivant has left the vacancy's neighbours, and bonds only to O227 and O138. That charge's energies and levels are those of the open vacancy with the passivant beside it. Bare: In HSE06's charge +2 every held start rebonded, so that the defect left the site at which it was made, or spread into the glass. A level to a charge that stayed includes that rearrangement, which needn't be undone when the carrier returns. Bare: In charge +2 the atoms ended in different forms in HSE06 and r²SCAN, so part of their difference is one of structure. Bare: In HSE06 the far atoms' potential fits the model of charge +2 poorly, so its correction is less sure. With the passivant: In r²SCAN charge +4 lies 0.88 eV lower, by its relaxation alone, once the defect has moved to a site nearby, which isn't counted here. With the passivant: In HSE06's charge +4, +3 and +2 the stack has rebonded well beyond the defect, and an atom over 5 Å away has moved by over 1 Å. Its energy and levels include that rearrangement. With the passivant: In HSE06 the far atoms' potential fits the model of charge +4, +3 and +2 poorly, so its correction is less sure.", "HSE06": 1.52, "HISS": 2.15, "TASK": 0.53, "r²SCAN": 0.64}]}]}